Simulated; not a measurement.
{"formula": "RbTl2Br4", "space_group": "P2/m", "property": "relaxed structure and formation energy", "method": {"name": "r²SCAN+rVV10", "program": "our DFT code", "known_error": "On compounds with a large volume per atom in our tests, it missed measured formation enthalpies by 0.06 eV per atom and volumes by 1.7% on average. Its competing phases and elements may have used any of our builds. Put on one zero, their energies agreed within 0.13 meV per atom in nine of ten, but about one magnetic run in fifty ended in another state."}, "notes": ["A learned potential took the relaxation's first steps, and DFT finished it. No distortion of lower symmetry was looked for, except any that an order of spins or orbitals brings, so the crystal may be unstable against one.", "The values with spin–orbit coupling rest on a further run, with no atom moved and the spins started along c. All the others leave it out. In our tests on six compounds, our DFT code and VASP differed by 0.01 eV per atom on average in the coupling's effect on the formation energy.", "The hull is built from a list of measured and predicted phases of these elements, in the same method. Most of those were relaxed by a learned potential and then loosely by DFT, which in a few left the potential's cell as it was.", "Without spin–orbit coupling, which lowers free atoms of Tl, Pb, Bi and Po, the cohesive energy is too high.", "A label such as Tl1 counts that element's sites, in the structure's order.", "The formation energy is relative to bcc Rb, hcp Tl and solid Br₂.", "Our list of phases has no other structure of this formula, so none was compared.", "Its gap is called direct or indirect in the zone of the magnetic cell, which is twice as large as the crystal's primitive cell and folds its bands.", "r²SCAN+rVV10 can choose the wrong magnetic order, or give one to a crystal that really has none."], "caution": "Some of these results are doubtful; see the notes after them.", "values": {"formation_energy_eV_per_atom": -1.051, "energy_above_hull_meV_per_atom": 121, "cohesive_energy_eV_per_atom": 2.69, "band_gap_eV": 0.14, "gap_is_direct": false, "least_direct_gap_eV": 0.27, "density_g_per_cm3": 4.59, "volume_Å3_per_atom": 42.03, "magnetic_order": "antiferromagnetic", "kind_of_order_is_decided_in_this_method": true, "net_moment_μB_per_formula_unit": 0.0, "formation_energy_with_spin_orbit_eV_per_atom": -1.007, "band_gap_with_spin_orbit_eV": 0.14, "dimensions_of_bonding": 3, "is_polar": false, "nearest_neighbours_Å": {"Tl–Br": 2.99, "Rb–Br": 3.39}, "neighbours": {"Rb": "6 Br (4 at 3.39 and 2 at 3.41 Å) [RbBr₆ octahedron, angles 76 to 104°]", "Tl1": "6 Br (2 at 2.99 and 4 at 3.01 Å) [TlBr₆ octahedron, angles 79 to 101°]", "Tl2": "6 Br (2 at 3.29 and 4 at 3.30 Å) [TlBr₆ octahedron, angles 81 to 99°]", "Br1": "3 Tl (2 at 3.01 and 1 at 3.29 Å) and 1 Rb at 3.41 Å", "Br2": "3 Tl (1 at 2.99 and 2 at 3.30 Å) and 2 Rb at 3.39 Å"}, "lowest_mixture_of_other_formulas": [{"formula": "Rb3TlBr6", "space_group": "Pnma", "share_of_atoms": 0.476, "formation_energy_eV_per_atom": -1.476, "structure_is_by_analogy": true}, {"formula": "TlBr", "space_group": "Pm-3m", "share_of_atoms": 0.286, "formation_energy_eV_per_atom": -0.954, "structure_is_from": "the Materials Project"}, {"formula": "Tl2Br3", "space_group": "C2/c", "share_of_atoms": 0.238, "formation_energy_eV_per_atom": -0.826, "structure_is_from": "the Materials Project"}], "energy_above_that_mixture_meV_per_atom": 121}, "structure": {"cell": {"a": 7.946, "b": 4.64, "c": 8.414, "beta": 108.52}, "sites": [["Rb", "1a", 0, 0, 0], ["Tl", "1f", 0, 0.5, 0.5], ["Tl", "1g", 0.5, 0, 0.5], ["Br", "2m", 0.2026, 0, 0.6978], ["Br", "2n", 0.2299, 0.5, 0.2791]], "relaxed_in": "r²SCAN+rVV10", "before_relaxation": {"source": "a calculated one from the Alexandria database", "space_group": "P2/m", "cell": {"a": 8.184, "b": 4.773, "c": 8.534, "beta": 108.66}, "sites": [["Rb", "1a", 0, 0, 0], ["Tl", "1f", 0, 0.5, 0.5], ["Tl", "1g", 0.5, 0, 0.5], ["Br", "2m", 0.1984, 0, 0.6929], ["Br", "2n", 0.2295, 0.5, 0.2806]]}}, "notes_on_the_results": {"notes": ["Through its 6 Br, each Tl shares edges with 6 Tl. That count leaves out Rb.", "Spin–orbit coupling changes the gap by at most a third, and on average narrows the direct gaps by under a third of the least one, so the bands are taken not to be inverted by it.", "In r²SCAN+rVV10, a gap as narrow as this crystal's is often half the real one, or less.", "By the formula's charges, its Tl has a partly filled s shell, so in the real crystal those ions may split into two valences, and have no moments. In our tests the lowest forms of BaBiO₃, SrBiO₃ and BiO₂ had two Bi sites and no moments."]}, "run_times": {"relaxation_and_ground_state": ["The learned potential PET-MAD, first guess at the structure, which DFT may not use (7 atoms): 15 s on 4 vCPUs (AMD EPYC).", "Our DFT code, r²SCAN+rVV10 single point, 18 runs (7 atoms): from 9 s (72 k-points, light settings) to 25 s (60 k-points, spin-polarised, light settings) on 4 vCPUs (Intel Xeon), summing to 5.0 min.", "Our DFT code, r²SCAN+rVV10 single point, 21 runs (14 atoms, spin-polarised, light settings): from 7 s (40 k-points) to 22 s (36 k-points) on 16 vCPUs (Intel Xeon), summing to 4.2 min.", "Our DFT code, r²SCAN+rVV10 relaxation, 6 runs (spin-polarised): from 20 s (14 atoms, 3×3×3 k-mesh, 7 steps) to 39 s (14 atoms, 160 k-points, 2 steps) on 16 vCPUs (Intel Xeon), summing to 3.0 min.", "Our DFT code, r²SCAN+rVV10 single point with band energies, 3 runs (14 atoms, spin-polarised): from 18 s (24 k-points, bands at 11 k-points) to 28 s (4×4×4 k-mesh, bands at 78 k-points) on 16 vCPUs (Intel Xeon), summing to 67 s.", "Our DFT code, r²SCAN+rVV10+SOC single point with band energies, 2 runs (14 atoms, 24 k-points): 33 s (bands at 11 k-points) and 47 s (with a search for the band edges over many further k-points) on 16 vCPUs (Intel Xeon).", "Together these used 2.9 vCPU-hours."]}}